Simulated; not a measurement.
{"formula": "CdPtGeO5", "space_group": "C2/c", "property": "point defect", "of": {"defect": "In on Cd's site"}, "method": {"name": "HSE06 supercell at one k-point, with the atoms held where r²SCAN left them after a search in PBEsol, and corrected for its size", "program": "VASP 6.6.1, with our DFT code for the band gap and the permittivities, and pydefect 0.10.1 for the correction"}, "notes": ["Charges from +1 to −1 were calculated, in a supercell of 80 atoms whose images lie 10.1 Å apart. There, at one mean-value k-point, away from Γ, VASP relaxed eleven defect structures with PBEsol, and then, with r²SCAN, the best at each charge that the defect held. A relaxation stops, often at its first step in the second functional, once it is predicted to gain under 4 meV more in the first or 8 meV in the second, and that gain is counted. One that runs out of steps may have up to 50 meV left. The size correction (after Kumagai and Oba) uses a static permittivity of 9.5 to 16.1 by axis.", "Only the nearest neighbours are listed, so longer bonds may be left out.", "The remaining notes are on the crystal's structure and ground state.", "The gap of an oxide of Zn, Cd, In or tetravalent Sn in r²SCAN is often half the real one."], "caution": "Some of these results are doubtful; see the notes after them.", "structure": {"cell": {"a": 6.69, "b": 8.858, "c": 7.206, "beta": 114.86}, "sites": [["Cd", "4e", 0, 0.3355, 0.25], ["Pt", "4a", 0, 0, 0], ["Ge", "4e", 0, 0.6848, 0.25], ["O", "4e", 0, 0.0933, 0.25], ["O", "8f", 0.1149, 0.2054, 0.6159], ["O", "8f", 0.1835, 0.4458, 0.9252]], "relaxed_in": "r²SCAN", "starting_structure": "a calculated one from the Alexandria database"}, "values": {"host_band_gap_eV": 2.36, "stable_charges": [1, -1], "further_charges_may_be_stable": true, "transition_levels": [{"charges": "+1/-1", "above_valence_band_eV": 1.73, "below_conduction_band_eV": 0.63}]}, "ground_state": {"method": "r²SCAN", "program": "our DFT code", "energy_above_hull_meV_per_atom": 38, "magnetic_order": "none"}, "notes_on_the_results": {"notes": ["VASP then ran HSE06 on three of the defect's structures and on the perfect cell, with the atoms held. Those are the states that were stable in r²SCAN or might become so, and the hybrid hasn't tested any other charge. The valence-band top is the perfect cell's highest level, moved by r²SCAN's step from its k-point to the true top, and the gap of 2.4 eV is HSE06's by our DFT code. These values leave out spin–orbit coupling, which widens the ground state's gap by 0.07 eV.", "As the Fermi level rises through the gap, the defect's charge goes from +1 to −1. (+1/−1) lies 1.73 eV above the valence-band top and 0.63 eV below the conduction-band bottom. It takes more than one electron at once (negative U), and there the charge 0 lies 0.22 eV higher.", "Counting from the valence-band top, the study from r²SCAN's energies, in the same gap, has (+1/0) at 1.82 eV. That study's energy at a charge of 0 isn't plain r²SCAN's, whose self-interaction tends to spread a carrier. The trapped electron's energy is taken from its orbital, as calculated in the same structure without that carrier.", "At a charge of +1, it has 7 O at 2.07 to 2.52 Å, where Cd had 7 O at 2.15 to 2.68 Å. At a charge of −1, it has 6 O at 2.14 to 2.56 Å, where Cd had 5 O at 2.15 to 2.37 Å, and lies 0.3 Å off the site, and 2 O atoms have moved 0.7 to 0.8 Å towards the defect's site.", "With self-interaction taken out, the study in r²SCAN traps an electron 0.55 eV from the conduction-band bottom, at a charge of 0. Methods can differ by half an eV or more on such a carrier, even on one structure.", "At a charge of −1 the extra electrons spread widely from each of the search's usual starting structures that settled in PBEsol, whose conduction band lies too low. A DX centre isn't ruled out."], "on_the_method": {"known_error": "Twenty donors' levels were 0.13 eV from measured ones on average, but the eight deeper than 0.1 eV were 0.3 off and the worst 1.2."}}, "run_times": {"this_property": ["Our DFT code, r²SCAN single point (16 atoms, 48 k-points): 11 s on 4 vCPUs (Intel Xeon).", "Our DFT code, HSE06 single point with band energies (16 atoms, 84 k-points, bands at 4 k-points): 83 s on 16 vCPUs (AMD EPYC).", "Our DFT code, r²SCAN single point with band energies (16 atoms, 120 k-points, bands at 4 k-points): 18 s on 4 vCPUs (Intel Xeon).", "Our DFT code, r²SCAN DFPT Γ-point phonons, permittivity and Born charges with their ground state (16 atoms, 144 k-points, further k-points of its own for the field's response): 2.0 min on 16 vCPUs (AMD EPYC).", "pydefect, finite-size charge corrections, 18 runs: 2 to 3 s each on 4 vCPUs, summing to 39 s.", "Its runs, timed or not, include those on the perfect crystal, and the semilocal search for the defect's structures."]}}